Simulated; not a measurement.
{"formula": "La2Zn5Ge3", "space_group": "Ibam", "property": "optical response and colour of a metal", "method": {"name": "r²SCAN", "program": "dft", "known_error": "In our tests on 21 metals, its reflectance near 633 nm missed the measured one by 4 percentage points in the median, but by 19 to 28 in copper, TiN and AuAl₂, and in an earlier test by 38 in VN."}, "notes": ["The spectrum is that of independent particles, without local fields or spin–orbit coupling. The free electrons' damping isn't calculated, but taken as 0.1 eV. The transitions between bands are smeared by 0.1 eV, and their lifetimes, which would smooth peaks and dips, are left out.", "A reflectance is a flat surface's at normal incidence, and the colour is that of its mirror reflection in daylight. They and ε are means over polarisations. The film is free-standing and has that mean ε, and the sunlight is AM1.5G. The sphere is far smaller than the wavelength, and a value for a range is a mean over photon energy. The dip is the lowest clear local minimum from 390 to 750 nm, and its place is only rough.", "r²SCAN misplaces the f levels of La, so the transitions from or to them are unreliable.", "The lowest plasmon is taken as the first energy at which ε₁ rises through zero with an ε₂ under 2, or under 5 if that zero is sharp. The strongest peak of energy loss can lie far higher. Over 8 eV ε₁ often grazes zero, so the plasmon can be many eV wide, and another zero could have counted. Its energy hasn't been tested against measurement."], "values": {"unscreened_plasma_energy_of_free_electrons_eV": 3.07, "least_unscreened_plasma_energy_over_polarisations_eV": 2.35, "polarisation_of_plasmon_and_onset": "along c", "lowest_plasmon_eV": 13.41, "interband_onset_eV": null, "reflectance_percent": {"450 nm": 56, "550 nm": 55, "633 nm": 57, "650 nm": 57}, "permittivity_at_633_nm": {"ε1": 0.37, "ε2": 25}, "dip_in_reflectance": {"wavelength_nm": 480, "reflectance_percent": 54}, "interband_ε2": {"0.5 eV": 63, "0.75 eV": 48, "1 eV": 40, "1.25 eV": 30, "1.5 eV": 27, "2 eV": 24, "3 eV": 19, "5 eV": 7.5}, "colour_CIELAB": {"L*": 79, "a*": 1, "b*": 0, "C*": 1}, "sunlight_absorbed_by_an_opaque_piece_percent": 41, "daylight_through_a_10_nm_film_percent": 19, "width_of_hyperbolic_range_eV": 0.0, "absorption_of_a_small_sphere_in_water_um2_per_um3": {"400 to 700 nm": 12, "700 to 1350 nm": 4.5}, "mean_interband_ε2_from_800_to_2500_nm": 40}, "structure": {"cell": {"a": 10.367, "b": 12.342, "c": 6.075}, "sites": [["La", "8j", 0.2366, 0.3758, 0], ["Zn", "4a", 0, 0, 0.25], ["Zn", "8g", 0, 0.232, 0.25], ["Zn", "8j", 0.1176, 0.6372, 0], ["Ge", "4b", 0.5, 0, 0.25], ["Ge", "8j", 0.1441, 0.1182, 0]], "relaxed_in": "r²SCAN", "starting_structure": "a calculated one from the Alexandria database"}, "ground_state": {"method": "r²SCAN", "program": "dft", "energy_above_hull_meV_per_atom": 12, "magnetic_order": "none"}, "notes_on_the_results": {"notes": ["The free electrons' plasma energy is 3.07 eV (2.4 along a, 2.9 along b and 3.8 along c). The plasmon is given for light polarised along c, where the crystal conducts best. That polarisation's ε₁ first rises through zero at 1.55 eV, but with an ε₂ of 25 that is too damped to count as a plasmon. The lowest zero that is sharp, or has little loss, is the plasmon at 13.41 eV.", "For light polarised along c, the ε₂ of the transitions between bands is already over 1 at 0.3 eV, the lowest energy that is looked at, so no onset is given. A clear window, in which it stays under 1 just above the plasmon, is looked for only where the plasmon lies under 5 eV.", "At 633 nm, by axis, ε is −1.3 + 25i along a, 3.1 + 27i along b and −0.64 + 22i along c. Depending on the polarisation, it reflects 58% along a, 57% along b and 56% along c, a contrast of 2 points.", "The absorption of a small sphere of it in water has no strong, clear peak between 0.5 and 5 eV, but rises to 70 μm² per μm³ by 5 eV. The sphere's plasmon needs ε₁ near −3.5 and a small ε₂.", "From 0.32 eV to 1.54 eV, ε₁ is negative for one polarisation and positive for another, and that is the widest of several such stretches. But to count as hyperbolic it has to be larger in size than ε₂ in both, and no such range is 0.05 eV wide. Within that stretch it comes nearest at 0.53 eV, where ε is 24 + 52i along a, −15 + 63i along b and −44 + 85i along c."]}, "run_times": {"this_property": ["r²SCAN single point with independent-particle optics (20 atoms, 192 k-points, 96-point k-mesh for the optics, 285 bands, k·p interpolation between the k-points): 97 s on 16 vCPUs (Intel Xeon)."]}}